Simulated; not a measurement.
{"formula": "Ca3BiP", "space_group": "P4/mbm", "property": "orbital make-up of the electronic states", "method": {"name": "r²SCAN+rVV10, with Löwdin's projections of the states", "program": "our DFT code", "known_error": "In our tests on 61 crystals, our DFT code and VASP agreed within 0.05 eV on a centre and 1 point on a share nine times in ten, but another choice of orbitals often changes a share by 10 to 60% of itself, and typically moves a centre by 0.1 eV, or by 0.3 for an early metal's d and 0.7 for a metal's p."}, "notes": ["Our DFT code projects the states on free atoms' orbitals, made orthogonal by Löwdin's method, and our own script averages over energy, so counts and shares are approximate.", "A shell's centre is the mean energy of the middle 80% of its filled states, over all its element's atoms, and its marks are the means around their 10% and 90% points. Its count includes its share of the bonds, so a formally empty shell has one too.", "Energies are from the valence-band top, and states are counted down to −17 eV. A shell may have gaps between its marks, so its centre is a mean and needn't be a level. Weight in a distant band can pull a mark far out, and the centre too.", "The shares of the highest filled and the lowest empty state are means over any states that are degenerate with them. Those within 0.3 eV can differ, since a flatter band nearby can outweigh that state.", "The rest of the states lies in shells that aren't named, such as most elements' outer s, or in no orbital, as between the atoms. At the lowest empty state it is so large that the named shells are a poor description. Most metals' empty p shells aren't projected on, so their neighbours' counts and shares take in part of that weight.", "The empty d shell of Ca is projected on for the shares, and not for the counts.", "The d shell of Ca is wide enough to take in part of the neighbours' states, so its weight in the filled states can be too high.", "These states are calculated without spin–orbit coupling, which would split Bi 6p, and could mix or swap the make-up of the band edges.", "The remaining notes are on the crystal's structure and ground state.", "The ground state's two gaps alone don't show whether spin–orbit coupling has inverted the bands.", "Without spin–orbit coupling, the gap in r²SCAN+rVV10 of a compound of Pb, Bi or Po can be far wider than the real one, as it is in PbTe and Bi₂Te₃.", "With spin–orbit coupling a gap in r²SCAN+rVV10 is usually too narrow, unless the bands are inverted, so it needn't be nearer the real one than the gap without."], "caution": "The crystal's structure or ground state is in some doubt; see the notes after the results.", "structure": {"cell": {"a": 7.518, "c": 5.466}, "sites": [["Ca", "2a", 0, 0, 0], ["Ca", "4h", 0.1793, 0.6793, 0.5], ["Bi", "2d", 0, 0.5, 0], ["P", "2b", 0, 0, 0.5]], "relaxed_in": "r²SCAN+rVV10", "starting_structure": "a calculated one from the Alexandria database"}, "values": {"filled_shells": {"Bi 6s": {"electrons_per_atom": 1.8, "centre_eV": -9.97, "lower_mark_eV": -10.1, "upper_mark_eV": -9.7}, "Bi 6p": {"electrons_per_atom": 4.9, "centre_eV": -1.37, "lower_mark_eV": -2.7, "upper_mark_eV": -0.7}, "P 3p": {"electrons_per_atom": 5.0, "centre_eV": -2.07, "lower_mark_eV": -3.0, "upper_mark_eV": -1.1}}, "shares_within_0.3_eV_of_the_valence_band_top_percent": {"Bi 6p": 56, "P 3p": 25, "Ca 3d": 16, "the rest": 3}, "shares_within_0.3_eV_of_the_conduction_band_bottom_percent": {"Ca 3d": 58, "Bi 6s": 5, "Bi 6p": 2, "P 3p": 2, "the rest": 33}, "shares_of_the_highest_filled_state_percent": {"Bi 6p": 61, "P 3p": 30, "Ca 3d": 8, "the rest": 2}, "shares_of_the_lowest_empty_state_percent": {"Ca 3d": 45, "Bi 6s": 10, "the rest": 45}}, "ground_state": {"method": "r²SCAN+rVV10", "program": "our DFT code", "energy_above_hull_meV_per_atom": 25, "magnetic_order": "none"}, "notes_on_the_results": {"notes": ["The remaining notes are on the crystal's structure and ground state.", "The crystal lies 25 meV per atom above another structure of this formula, one from OQMD in space group Pnma."]}, "run_times": {"this_property": ["Our DFT code, r²SCAN+rVV10 single point with density of states, 2 runs (10 atoms, 96 k-points, 640-point k-mesh for the density of states): 17 to 18 s each on 16 vCPUs (AMD EPYC).", "Of these, the runs added for the analysis of the shells (methods run: r²SCAN+rVV10) used 4.8 vCPU-minutes.", "Of these, the runs added for the analysis of the band edges (methods run: r²SCAN+rVV10) used 4.5 vCPU-minutes.", "A calculation may also rest on runs that weren't added for it."]}}